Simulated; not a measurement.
{"film": "amorphous In–W oxide (In:W = 14:1)", "defect": "one added H", "series": "Added H atoms in amorphous In–W oxide (In:W = 14:1), from site to site", "method": "Plane-wave PAW DFT in our DFT code, at the one k-point (¼, ¼, ¼) and at the film's own fixed lattice. r²SCAN found the structures, with the middle of a smooth cutoff at 330 eV in the searches and then at 540 eV. HSE06, DD-PBE0 and HISS are single points at those structures, at 510 eV. DD-PBE0 has 1/ε∞ = 0.24 of exact exchange, by the film's calculated ε∞, and HISS is a double range-separated hybrid. An even number of electrons was relaxed without spin, and then tested for a lower magnetic state in r²SCAN, but in the hybrids' single points only at saddles with a narrow gap, and where W has about a fifth or more of r²SCAN's highest filled level. \"HSE06, relaxed\" is no single point, but has each structure converged again in HSE06. At each charge DFT relaxed starting structures about the site, and for a full shell that stayed there a learned potential proposed more. The lowest form at the site was taken, which needn't be the lowest in the cell. Where hops were searched, it then settled, step by step, into any lower minimum that it reaches with its electrons kept, either over less than 0.2 eV or, if that minimum is no hop away, by a way no higher than its lowest hop. Values are for the settled form unless they say otherwise. No search was made for single electrons on one or two W ions, which r²SCAN may not hold. H was searched throughout one sphere, of radius 3.5 Å about an O, so its forms lie at different places. At +1 it's a hydroxyl. At −1 it was searched as H⁻ on metal, and separately as a hydroxyl beside two electrons that metals trap within 4.2 Å of the H, and a level takes the lower of those in each method unless it says otherwise. That second search mostly began by drawing two metals together as the O between them made way, or by making room for a lone pair on any Sn, Sb or Ge. It had no learned potential, hops or settling, so how fast its form arises is unknown, and charge 0 wasn't started from it. A hop moves an O or H by over 1.5 Å to another site, or changes what an H is bonded to. It keeps any trapped electrons at every minimum and saddle on its way, and in r²SCAN has a barrier back of at least 0.15 eV. Its barrier is r²SCAN's highest saddle over the start, with no zero-point energy or correction for images. Where it has several, those within 0.1 eV of that one were tested too, and some lower ones, as where its prefactor is large. Its rate adds the waiting time over any of them that lengthens the wait by a quarter or more in some method. An untested one may still be the slowest. A rate is along that one way, and counts no time in any minimum but the start. A hop's end may fall further. A single hop may be undone, so these aren't the activation energies of diffusion. Climbing-image nudged elastic bands (NEBs) ran towards the likeliest neighbouring minima. A saddle was sought at each hump, and any that converged was relaxed down both sides, until saddles, or NEBs with no hump, joined the two ends, or a few rounds had run. The lowest hops found are given, with each sort of end in turn. Rates are from harmonic transition-state theory with quantum modes and no thermal expansion, times Skodje and Truhlar's tunnelling factor for a parabolic barrier. A prefactor is one saddle's rate divided by exp(−barrier/kT), so it includes the zero-point energy, which the barrier leaves out. Every method's rate has r²SCAN's prefactor, in which any other mode within 15 cm⁻¹ of zero counts as 15. The modes are the whole cell's, at the lower cutoff. Structures and charges are r²SCAN's. A metal counts as bonded to O and to H within 2.65 and 2.45 Å for In and 2.55 and 2.25 Å for W. A bond to O is broken or made if it passes that by 0.15 Å on both sides. Coordinates are in Å from the O, the vacant site, the H or the middle of two H.", "film's_making": "The film is modelled by 6 cubic and periodic cells of 156 atoms, with no surface and no hydrogen of their own. They're fully oxidised (In at +3, W at +6), so no cation dopes them, and they have no carriers. A learned potential cooled each from a melt, at 30 K/ps from 1,900 to 700 K, at no pressure. Its cations began mixed at random, and cells so small can't show whether they would separate. 1 more of this film's cells was dropped for beginning to crystallise. r²SCAN relaxed the cells to zero pressure, though a cube keeps a shear stress, mostly of 1 to 2 GPa, and aged them: it put a vacancy (neutral, and +2) or a proton at each O, or a hydride beside each metal atom, relaxed, undid that and relaxed again, and kept forms that were over 0.04 eV lower with no O–O or metal–metal bond. A wider search can still find lower ones. A sputtered or ALD film isn't made so, and its structure may differ.", "known_errors": "A random sample of defects was repeated, across some tens of amorphous oxides of In or Sn with various other cations. At the same structures, 55 r²SCAN barriers differed in VASP by 0.04 eV (root mean square; 5% of their mean). Against the RPA at the same structures, 227 barriers differed by 14% of their mean in r²SCAN, 8% in HSE06, 7% in DD-PBE0 and 18% in HISS (root mean squares). On average r²SCAN's were 7% lower, and HISS's 7% higher. The following tests are of the same methods in amorphous In–Ga–Zn oxides, and not in this film. At 34 sites r²SCAN's search was repeated with twice the effort and another seed. Of their 50 lowest barriers, 37 stayed within 0.05 eV. The rest moved by a median of 24%, and three several-fold, mostly as the defect began in another form. At the full cutoff and with opposite finite differences, 12 hops' r²SCAN prefactors moved by 0.08 of a decade (root mean square; 20%), but the harmonic approximation itself wasn't tested. Converged again in cells eight times as large, in r²SCAN at the lower cutoff, 61 barriers moved by 0.10 eV (root mean square; 12% of their mean), and most where the defect rearranges the film widely. Nine more had saddles whose filled level lay over r²SCAN's conduction edge or within 0.3 eV of it, and at least four of those ionised. Even with their electrons kept at the defect, the nine fell by 25% on average (17% in HSE06 at those structures), and two by over 75%. ", "lab_check": "Nothing that this method gives for defects in this film has been checked against measurements. Against six measured amorphous oxides with Sn or Mg, HSE06's gaps were on average 31% too narrow, and HISS's and DD-PBE0's 12 and 15% off (root mean squares). What follows is of the same method in oxides of In, Ga and Zn alone. We found no measurement of single hops in a film, or of H⁻'s, so only H⁺'s long-range diffusion was tested. For H⁺ in crystalline In₂O₃, HSE06's diffusivity at 450 °C was 6 times the measured one, within our bar of 30 times, but its activation energy was 44% (0.21 eV) too high, which misses our bar of 25%. In amorphous InGaZnO₄, HSE06's diffusivity (a geometric mean of eight cells) was off from four measured ones by a factor of 12 (from the logarithms' root mean square), within the bar of 30, being about 12 times too low at 100 °C and 19 times too high at 400. Its activation energy was 54% (0.44 eV) over the slope through those four, which misses the bar of 25%, and the other methods' were 46 to 68% over. The search was widened after the first comparison, in which HSE06 had a factor of 14 and 61%. The four are from one study, by way of a later paper's figure, of films rich in H whose ratio we took to be 1:1:1, and don't lie on one line: deuterium's slope up to 200 °C is 0.89 eV, and H's from 300 °C is 1.29. In crystalline ZnO, where we set no bar as measured slopes disagree, HSE06's diffusivity at 300 °C was about 85 times two measured ones, which traps may lower. Models of films' anneals and transistors' drift that were built on like calculations have missed their tests against measurements.", "cell": {"atoms": "In56 W4 O96", "side_Å": 12.72, "film's_density_g/cm³": 7.04}, "site": "cell 6, site 119, an O that was chosen at random, apart from its cell's others", "charges": [{"charge": "+1", "start": {"hydrogen_is": "a hydroxyl", "hydrogen": [{"nearest_O_Å": 0.98, "next_O_Å": 1.78, "between_those_O_Å": 2.61, "nearest_O's_metals": "In at 2.24 Å (6 O), In at 2.36 Å (6 O), In at 2.41 Å (6 O)", "Bader_charge_e": 0.61}]}, "search": "17 relaxations at neighbouring places, 30 NEBs and 48 saddles", "hops": [{"hop": "the proton moves to another O", "saddles_on_the_way": 2, "at_the_highest": "H turns on its O", "H_moves_Å": [3.58], "film's_change": {"furthest_move": "O by 1.28 Å", "move_over_0.5_Å": "1 O", "bonds_broken": "2 In–O", "bonds_made": "2 In–O"}, "saddle": {"its_unstable_mode_moves_most": "H", "hydrogen": [{"nearest_O_Å": 0.961, "next_O_Å": 2.08, "between_those_O_Å": 2.67, "nearest_O's_metals": "In at 2.18 Å (6 O), In at 2.23 Å (6 O)", "Bader_charge_e": 0.53}], "atoms_within_3.5_Å_of_the_moving_H_xyz": "H 0.00 0.00 0.00; O 0.71 0.13 0.64; O 0.43 0.24 -2.02; In -2.27 0.35 -0.78; In 2.23 -0.61 -0.81; In -0.44 0.14 2.49; O -2.00 0.88 1.32; O -1.25 2.22 -0.95; O 1.14 -2.57 -0.24; In 0.99 2.40 -1.12; O -1.00 -1.84 2.59; O 0.72 3.16 0.82; O -2.83 -1.76 -0.39; O 2.95 1.54 -0.94; O 3.29 -0.58 1.04", "imaginary_wavenumber_cm⁻¹": 318}, "end": {"hydrogen_is": "a hydroxyl", "hydrogen": [{"nearest_O_Å": 1.003, "next_O_Å": 1.67, "between_those_O_Å": 2.63, "nearest_O's_metals": "In at 2.25 Å (6 O), In at 2.26 Å (6 O), In at 2.27 Å (6 O)", "Bader_charge_e": 0.6}]}, "end_over_the_start_eV": {"r²SCAN": 0.05, "HSE06": 0.07, "DD-PBE0": 0.07, "HISS": 0.08, "HSE06, relaxed": 0.07}, "barrier_eV": {"r²SCAN": 0.59, "HSE06": 0.6, "DD-PBE0": 0.6, "HISS": 0.58, "HSE06, relaxed": 0.59}, "barrier's_range_across_methods": {"eV": 0.02, "percent_of_their_mean": 3}, "zero-point_change_eV": -0.03, "rates": {"100 °C": {"prefactor_THz": 32.0, "log10_of_the_rate_per_second": {"r²SCAN": 5.6, "HSE06": 5.5, "DD-PBE0": 5.5, "HISS": 5.7, "HSE06, relaxed": 5.5}, "range_in_decades": 0.2, "H's_rate_over_D's": 1.5}, "250 °C": {"prefactor_THz": 30.0, "log10_of_the_rate_per_second": {"r²SCAN": 7.8, "HSE06": 7.7, "DD-PBE0": 7.7, "HISS": 7.9, "HSE06, relaxed": 7.8}, "range_in_decades": 0.2, "H's_rate_over_D's": 1.4}, "400 °C": {"prefactor_THz": 30.0, "log10_of_the_rate_per_second": {"r²SCAN": 9.1, "HSE06": 9.0, "DD-PBE0": 9.0, "HISS": 9.1, "HSE06, relaxed": 9.0}, "range_in_decades": 0.1, "H's_rate_over_D's": 1.3}}}, {"hop": "the proton moves to another O", "saddles_on_the_way": 1, "H_moves_Å": [1.24], "film's_change": {"furthest_move": "O by 0.58 Å", "move_over_0.5_Å": "1 O"}, "saddle": {"its_unstable_mode_moves_most": "H", "hydrogen": [{"nearest_O_Å": 1.136, "next_O_Å": 1.37, "between_those_O_Å": 2.41, "nearest_O's_metals": "In at 2.09 Å (5 O), In at 2.15 Å (6 O), W at 2.23 Å (6 O)", "Bader_charge_e": 0.61}], "atoms_within_3.5_Å_of_the_moving_H_xyz": "H 0.00 0.00 0.00; O -0.48 -0.40 0.95; O 0.38 1.09 -0.73; In -0.11 1.68 1.38; O 1.50 -1.32 -1.48; In -2.38 -1.19 0.57; O 1.72 0.02 2.22; In -1.61 1.61 -1.67; O 1.11 -2.49 0.86; W 0.82 -1.54 2.37; O -2.56 -0.42 -1.48; O -1.72 2.44 0.39; In 2.25 0.83 -1.86; O -1.64 -2.81 -0.52; O 3.33 0.67 -0.07", "imaginary_wavenumber_cm⁻¹": 758}, "end": {"hydrogen_is": "a hydroxyl", "hydrogen": [{"nearest_O_Å": 0.983, "next_O_Å": 2.07, "between_those_O_Å": 3.03, "nearest_O's_metals": "In at 2.11 Å (5 O), In at 2.16 Å (6 O), W at 2.32 Å (6 O)", "Bader_charge_e": 0.62}]}, "end_over_the_start_eV": {"r²SCAN": 0.8, "HSE06": 0.82, "DD-PBE0": 0.82, "HISS": 0.89, "HSE06, relaxed": 0.82}, "barrier_eV": {"r²SCAN": 0.99, "HSE06": 1.0, "DD-PBE0": 1.01, "HISS": 1.11, "HSE06, relaxed": 1.02}, "barrier's_range_across_methods": {"eV": 0.12, "percent_of_their_mean": 12}, "zero-point_change_eV": -0.1, "rates": {"100 °C": {"prefactor_THz": 180.0, "log10_of_the_rate_per_second": {"r²SCAN": 0.9, "HSE06": 0.7, "DD-PBE0": 0.7, "HISS": -0.7, "HSE06, relaxed": 0.4}, "range_in_decades": 1.7, "H's_rate_over_D's": 3.6}, "250 °C": {"prefactor_THz": 67.0, "log10_of_the_rate_per_second": {"r²SCAN": 4.3, "HSE06": 4.2, "DD-PBE0": 4.1, "HISS": 3.1, "HSE06, relaxed": 4.0}, "range_in_decades": 1.2, "H's_rate_over_D's": 2.6}, "400 °C": {"prefactor_THz": 40.0, "log10_of_the_rate_per_second": {"r²SCAN": 6.2, "HSE06": 6.1, "DD-PBE0": 6.1, "HISS": 5.3, "HSE06, relaxed": 6.0}, "range_in_decades": 0.9, "H's_rate_over_D's": 2.1}}}, {"hop": "the proton moves to another O", "saddles_on_the_way": 1, "H_moves_Å": [2.63], "film's_change": {"furthest_move": "O by 1.22 Å", "move_over_0.5_Å": "3 O", "bonds_broken": "3 In–O", "bonds_made": "3 In–O"}, "saddle": {"its_unstable_mode_moves_most": "H", "hydrogen": [{"nearest_O_Å": 1.165, "next_O_Å": 1.28, "between_those_O_Å": 2.3, "nearest_O's_metals": "In at 2.08 Å (6 O), In at 2.16 Å (5 O), In at 2.37 Å (6 O)", "Bader_charge_e": 0.59}], "atoms_within_3.5_Å_of_the_moving_H_xyz": "H 0.00 0.00 0.00; O 1.16 -0.05 -0.08; O -0.99 0.76 -0.27; In -0.01 0.18 -2.13; In 0.71 1.67 1.16; O -0.52 -0.72 2.19; O -0.84 -1.86 -1.49; In -2.40 0.85 1.25; In 2.61 -1.51 -0.38; O 0.89 2.21 -2.14; O -0.98 2.11 2.25; O -2.93 -1.16 1.40", "imaginary_wavenumber_cm⁻¹": 1079}, "end": {"hydrogen_is": "a hydroxyl", "hydrogen": [{"nearest_O_Å": 0.982, "next_O_Å": 1.82, "between_those_O_Å": 2.69, "nearest_O's_metals": "In at 2.12 Å (6 O), In at 2.20 Å (5 O), In at 2.34 Å (6 O)", "Bader_charge_e": 0.61}]}, "end_over_the_start_eV": {"r²SCAN": 0.41, "HSE06": 0.53, "DD-PBE0": 0.52, "HISS": 0.66}, "barrier_eV": {"r²SCAN": 1.1, "HSE06": 1.17, "DD-PBE0": 1.17, "HISS": 1.31, "HSE06, relaxed": 1.15}, "barrier's_range_across_methods": {"eV": 0.21, "percent_of_their_mean": 18}, "zero-point_change_eV": -0.12, "rates": {"100 °C": {"prefactor_THz": 1500.0, "log10_of_the_rate_per_second": {"r²SCAN": 0.3, "HSE06": -0.7, "DD-PBE0": -0.7, "HISS": -2.6, "HSE06, relaxed": -0.3}, "range_in_decades": 2.8, "H's_rate_over_D's": 5.1}, "250 °C": {"prefactor_THz": 390.0, "log10_of_the_rate_per_second": {"r²SCAN": 4.0, "HSE06": 3.3, "DD-PBE0": 3.3, "HISS": 1.9, "HSE06, relaxed": 3.6}, "range_in_decades": 2.0, "H's_rate_over_D's": 3.0}, "400 °C": {"prefactor_THz": 200.0, "log10_of_the_rate_per_second": {"r²SCAN": 6.0, "HSE06": 5.5, "DD-PBE0": 5.5, "HISS": 4.5, "HSE06, relaxed": 5.7}, "range_in_decades": 1.6, "H's_rate_over_D's": 2.4}}, "notes": ["At the end, relaxing in HSE06 led to another structure, with a move of 0.9 Å, so that has no value."]}]}, {"charge": "−1", "start": {"hydrogen_is": "H on metal", "hydrogen": [{"nearest_O_Å": 2.175, "its_metals": "In at 1.72 Å (6 O), In at 2.42 Å (6 O)", "Bader_charge_e": -0.3}]}, "search": "22 relaxations at neighbouring places, 12 NEBs and 16 saddles", "ionising": "It can give electrons to the conduction band, as it becomes a hydroxyl. In r²SCAN the lowest such way found has its top 0.50 eV over the start. That is only an upper bound, and has no rate, since the band lies well over its true edge at this k-point. That way is lower than any hop that was found at this charge, so in r²SCAN it would probably ionise first.", "hops": [{"hop": "H moves among the metals", "saddles_on_the_way": 1, "H_moves_Å": [3.24], "film's_change": {"furthest_move": "O by 1.13 Å", "move_over_0.5_Å": "3 O and 1 In", "bonds_broken": "2 In–O", "bonds_made": "4 In–O"}, "saddle": {"its_unstable_mode_moves_most": "H", "hydrogen": [{"nearest_O_Å": 2.096, "its_metals": "In at 1.81 Å (5 O), In at 2.25 Å (6 O), In at 2.42 Å (6 O)", "Bader_charge_e": -0.42}], "atoms_within_3.5_Å_of_the_moving_H_xyz": "H 0.00 0.00 0.00; In 1.14 -0.43 1.34; O -0.72 1.49 -1.29; In -2.17 0.58 0.02; In 1.69 0.62 -1.62; O 0.91 -2.42 0.40; O -0.72 -1.31 2.26; O -2.25 -1.64 0.00; O 1.11 1.45 2.21; O 2.84 0.34 0.27; O -2.01 1.00 2.26; O -0.60 -2.40 -2.02; O 2.10 -1.43 -1.97; O -2.53 -0.26 -2.17; In -0.99 -3.23 0.88", "imaginary_wavenumber_cm⁻¹": 314}, "end": {"hydrogen_is": "H on metal", "hydrogen": [{"nearest_O_Å": 2.23, "its_metals": "In at 1.86 Å (5 O), In at 1.93 Å (5 O)", "Bader_charge_e": -0.4}]}, "end_over_the_start_eV": {"r²SCAN": 0.39, "HSE06": 0.27, "DD-PBE0": 0.29, "HISS": 0.09}, "barrier_eV": {"r²SCAN": 0.65, "HSE06": 0.58, "DD-PBE0": 0.6, "HISS": 0.5}, "barrier's_range_across_methods": {"eV": 0.15, "percent_of_their_mean": 25}, "zero-point_change_eV": -0.01, "rates": {"100 °C": {"prefactor_THz": 1.6, "log10_of_the_rate_per_second": {"r²SCAN": 3.4, "HSE06": 4.3, "DD-PBE0": 4.1, "HISS": 5.4}, "range_in_decades": 2.0, "H's_rate_over_D's": 1.5}, "250 °C": {"prefactor_THz": 1.5, "log10_of_the_rate_per_second": {"r²SCAN": 5.9, "HSE06": 6.6, "DD-PBE0": 6.4, "HISS": 7.4}, "range_in_decades": 1.4, "H's_rate_over_D's": 1.4}, "400 °C": {"prefactor_THz": 1.5, "log10_of_the_rate_per_second": {"r²SCAN": 7.3, "HSE06": 7.8, "DD-PBE0": 7.7, "HISS": 8.4}, "range_in_decades": 1.1, "H's_rate_over_D's": 1.3}}}, {"hop": "H moves among the metals", "saddles_on_the_way": 1, "H_moves_Å": [2.7], "film's_change": {"furthest_move": "O by 1.09 Å", "move_over_0.5_Å": "1 O", "bonds_broken": "2 In–O", "bonds_made": "1 In–O"}, "saddle": {"its_unstable_mode_moves_most": "H", "hydrogen": [{"nearest_O_Å": 2.203, "its_metals": "In at 1.89 Å (5 O), In at 2.22 Å (6 O), In at 2.31 Å (5 O)", "Bader_charge_e": -0.41}], "atoms_within_3.5_Å_of_the_moving_H_xyz": "H 0.00 0.00 0.00; In -0.17 -1.60 1.00; O -2.01 0.52 0.75; In 0.77 -0.81 -1.92; In 1.60 1.66 -0.10; O 1.87 -1.40 0.17; O -0.55 -2.32 -1.15; O -0.39 2.64 -0.12; O 1.41 1.28 -2.15; O 1.62 1.56 1.92; O -1.00 0.37 -2.78; W -1.99 2.26 0.77", "imaginary_wavenumber_cm⁻¹": 161}, "end": {"hydrogen_is": "H on metal", "hydrogen": [{"nearest_O_Å": 2.27, "its_metals": "In at 1.85 Å (5 O), In at 1.92 Å (5 O), In at 2.42 Å (6 O)", "Bader_charge_e": -0.42}]}, "end_over_the_start_eV": {"r²SCAN": 0.74, "HSE06": 0.75, "DD-PBE0": 0.75, "HISS": 0.73}, "barrier_eV": {"r²SCAN": 1.09, "HSE06": 1.08, "DD-PBE0": 1.08, "HISS": 1.09}, "barrier's_range_across_methods": {"eV": 0.01, "percent_of_their_mean": 1}, "zero-point_change_eV": -0.06, "rates": {"100 °C": {"prefactor_THz": 140.0, "log10_of_the_rate_per_second": {"r²SCAN": -0.5, "HSE06": -0.4, "DD-PBE0": -0.5, "HISS": -0.5}, "range_in_decades": 0.1, "H's_rate_over_D's": 1.3}, "250 °C": {"prefactor_THz": 110.0, "log10_of_the_rate_per_second": {"r²SCAN": 3.6, "HSE06": 3.6, "DD-PBE0": 3.6, "HISS": 3.6}, "range_in_decades": 0.1, "H's_rate_over_D's": 1.2}, "400 °C": {"prefactor_THz": 98.0, "log10_of_the_rate_per_second": {"r²SCAN": 5.9, "HSE06": 5.9, "DD-PBE0": 5.9, "HISS": 5.9}, "range_in_decades": 0.1, "H's_rate_over_D's": 1.1}}, "notes": ["At the saddle, a run in relaxed HSE06 failed.", "At the end, relaxing in HSE06 led to another structure, with a move of 0.9 Å, so that has no value."]}], "notes": ["At the start, relaxing in HSE06 led to another structure, with a move of 0.5 Å, so that has no value."]}], "note_on_the_runs": "A run of rough relaxations has up to four, with the time of all and the steps of the longest.", "run_times": ["rough r²SCAN relaxations of a search, in our DFT code, 11 runs (157 atoms): 157 to 1,334 s each on 4 vCPUs (AMD EPYC, Intel Xeon).", "rough r²SCAN bands, with their saddles and descents, in our DFT code, 42 runs (157 atoms): 306 to 7,807 s each on 4 vCPUs (AMD EPYC, Intel Xeon).", "r²SCAN saddle search and single point, in our DFT code, 6 runs (157 atoms): 306 to 1,263 s each on 8 vCPUs (AMD EPYC, Intel Xeon).", "single points in HSE06, DD-PBE0, HISS, with the search for lower states, in our DFT code, 10 runs (157 atoms): 43 to 74 s each on one H100.", "HSE06 saddle search and single point, in our DFT code, 4 runs (157 atoms): 29 to 40 s each on one H100.", "r²SCAN relaxation and single point, in our DFT code, 5 runs (157 atoms): 250 to 413 s each on 8 vCPUs (AMD EPYC, Intel Xeon).", "HSE06 relaxation and single point, in our DFT code, 5 runs (157 atoms): 23 to 36 s each on one H100.", "the whole cell's rough r²SCAN force constants, by finite differences, in our DFT code, 7 runs (157 atoms): 165 to 228 s each on one H100."]}